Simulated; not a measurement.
{"formula": "Na3VB6O13", "space_group": "P2_12_12_1", "property": "relaxed structure and ground state", "method": {"name": "PBE0", "program": "dft", "in_general": "The crystal is relaxed with density functional theory in a plane-wave PAW code, using PBE0, a hybrid functional with a quarter of exact exchange, with spin. DFT starts from a learned potential's guess (PET-MAD or PET-OMat) where that lies near the starting structure, and from the starting structure too where the guess goes far. A few collinear magnetic orders are tried wherever a moment survives, and the relaxation keeps the starting symmetry unless such an order lowers it. All this is at 0 K, for perfectly ordered crystals, without zero-point energy, spin–orbit coupling, a Hubbard U or long-range dispersion forces. Here r²SCAN relaxes each crystal first and searches its magnetic orders. PBE0 then relaxes it again on a coarser k-mesh, and its energy is corrected to the usual mesh by the change that r²SCAN shows between the two. In HSE06, where we tested it, that leaves an error of about 2 meV per atom in an insulator, and up to 20 in a metal. Where both functionals give a crystal no moments and a gap of over 0.15 eV, and r²SCAN shows that the coarser mesh displaces its structure, that is corrected in the same way."}, "structure": {"cell": {"a": 7.701, "b": 10.231, "c": 12.702}, "sites": [["Na", "4a", 0.1268, 0.003, 0.0251], ["Na", "4a", 0.2314, 0.2953, 0.2595], ["Na", "4a", 0.2316, 0.7279, 0.2575], ["V", "4a", 0.0489, 0.9816, 0.7451], ["B", "4a", 0.0231, 0.6296, 0.0744], ["B", "4a", 0.0246, 0.3713, 0.0743], ["B", "4a", 0.0987, 0.0018, 0.2787], ["B", "4a", 0.2058, 0.2765, 0.5048], ["B", "4a", 0.2111, 0.7244, 0.5012], ["B", "4a", 0.2144, 0.5023, 0.9407], ["O", "4a", 0.0199, 0.8314, 0.7832], ["O", "4a", 0.0378, 0.1172, 0.3165], ["O", "4a", 0.0361, 0.0744, 0.8483], ["O", "4a", 0.0379, 0.8862, 0.3171], ["O", "4a", 0.1173, 0.8366, 0.4944], ["O", "4a", 0.0979, 0.5004, 0.037], ["O", "4a", 0.1224, 0.1608, 0.4923], ["O", "4a", 0.1146, 0.524, 0.8448], ["O", "4a", 0.1644, 0.3879, 0.4499], ["O", "4a", 0.158, 0.7261, 0.0735], ["O", "4a", 0.162, 0.2763, 0.0762], ["O", "4a", 0.1899, 0.6206, 0.4339], ["O", "4a", 0.2243, 0.0007, 0.2019]], "relaxed_in": "PBE0", "starting_structure": "a measured one from the Crystallography Open Database", "before_relaxation": {"space_group": "P2_12_12_1", "cell": {"a": 7.736, "b": 10.188, "c": 12.57}, "sites": [["Na", "4a", 0.1306, 0.0018, 0.0246], ["Na", "4a", 0.2315, 0.2884, 0.2622], ["Na", "4a", 0.236, 0.721, 0.2615], ["V", "4a", 0.0479, 0.9927, 0.7483], ["B", "4a", 0.0315, 0.6298, 0.0751], ["B", "4a", 0.0324, 0.3701, 0.0746], ["B", "4a", 0.096, 0.0005, 0.2776], ["B", "4a", 0.1987, 0.2742, 0.5053], ["B", "4a", 0.1994, 0.726, 0.5051], ["B", "4a", 0.225, 0.5015, 0.9411], ["O", "4a", 0.0269, 0.8519, 0.8116], ["O", "4a", 0.0315, 0.117, 0.3147], ["O", "4a", 0.0365, 0.1083, 0.8386], ["O", "4a", 0.0358, 0.884, 0.3163], ["O", "4a", 0.108, 0.8393, 0.4981], ["O", "4a", 0.11, 0.4998, 0.0392], ["O", "4a", 0.1118, 0.1585, 0.4954], ["O", "4a", 0.124, 0.5103, 0.8428], ["O", "4a", 0.1614, 0.3841, 0.4459], ["O", "4a", 0.1652, 0.7283, 0.0754], ["O", "4a", 0.1669, 0.2728, 0.077], ["O", "4a", 0.1709, 0.6195, 0.4392], ["O", "4a", 0.2247, 0.0007, 0.2017]]}}, "values": {"volume_Å3_per_atom": 10.88, "density_g_per_cm3": 2.61, "band_gap_eV": 6.18, "least_direct_gap_eV": 6.18, "magnetic_order": "none"}, "measured": ["The calculation began from the structure of COD 4502270 (Fan et al., Crystal Growth & Design, 2009, doi:10.1021/cg900877h)."], "notes_on_the_results": {"notes": ["Relaxed Na₃VB₆O₁₃: space group P2_12_12_1, 92 atoms in the primitive cell, 10.88 Å³ per atom, 2.61 g/cm³", "Neighbours: Na1 has 8 O at 2.37 to 2.91 Å. Na2 has 8 O (6 at 2.33 to 2.65 and 2 at 3.03 to 3.10 Å) [1 more O at 3.37 Å]. Na3 has 8 O (5 at 2.33 to 2.54 and 3 at 2.88 to 3.05 Å) [1 more O at 3.33 Å]. V has 4 O at 1.62 to 1.84 Å [VO₄ tetrahedron, uneven bonds, angles 104 to 118°]. B1, B2 and B6 have 4 O at 1.43 to 1.52 Å. B3, B4 and B5 have 3 O at 1.36 to 1.37 Å. O1 has 1 V at 1.63 Å and 2 Na at 2.33 and 2.36 Å. O2, O4, O9 and O12 have 2 B at 1.36 to 1.47 Å (121 to 125° apart) and 2 Na at 2.33 to 2.77 Å. O3 has 1 V at 1.62 Å and 3 Na (1 at 2.46, 1 at 2.94 and 1 at 3.03 Å). O5 and O7 have 2 B at 1.36 to 1.44 Å (129 to 130° apart) and 1 Na at 2.59 Å. O6 has 3 B (1 at 1.51 and 2 at 1.52 Å). O8 and O13 have 1 B at 1.37 to 1.46 Å, 1 V at 1.75 to 1.84 Å (B–O–V 117 to 152°) and 2 Na (1 at 2.37 to 2.45 and 1 at 2.88 to 3.05 Å). O10 and O11 have 2 B at 1.37 to 1.44 Å (121 to 123° apart) and 2 Na (1 at 2.40 to 2.41 and 1 at 2.88 to 2.91 Å). The shortest Na–B distance is 2.95 Å, Na–V 3.25 Å and Na–Na 3.64 Å.", "DFT ends in this structure both from the starting structure and from a learned potential's guess. Those two relaxations were in r²SCAN, from whose result PBE0 went on.", "Formation energy: −2.473 eV per atom, from bcc Na (space group Im-3m), bcc V (space group Im-3m), α-rhombohedral B (space group R-3m) and O₂ molecules.", "Magnetism: no moments.", "r²SCAN had relaxed the crystal to 10.56 Å³ per atom.", "Band gap (PBE0): 6.18 eV, direct, at Γ. On this structure r²SCAN's gap is 4.06 eV, and direct."]}, "run_times": {"this_calculation": ["The learned potential PET-OMat, first guess at the structure, which DFT may not use (92 atoms): 46 s on 4 vCPUs (AMD EPYC).", "r²SCAN single point, 4 runs (92 atoms): from 39 s (12 k-points, spin-polarised) to 2.8 min (54 k-points) on 16 vCPUs, summing to 5.1 min.", "r²SCAN single point (92 atoms, 4 k-points): 27 s on 4 vCPUs (AMD EPYC).", "r²SCAN relaxation, 2 runs (92 atoms): 25 s (8 k-points, 6 steps) and 47 s (12 k-points, 8 steps) on 16 vCPUs (AMD EPYC).", "PBE0 relaxation (92 atoms, 4 k-points, 8 steps): 2.7 min on 32 vCPUs (AMD EPYC).", "r²SCAN single point with band energies, 2 runs (92 atoms, 12 k-points): 23 s (bands at 4 k-points) and 84 s (bands at 45 k-points) on 16 vCPUs (Intel Xeon).", "PBE0 single point (92 atoms, 4 k-points): 48 s on 32 vCPUs (AMD EPYC).", "Together these used 4.1 vCPU-hours."]}}